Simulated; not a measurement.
{"formula": "K2AgSb3O9", "space_group": "Pn-3", "property": "point defect", "of": {"defect": "Ag on K's site"}, "method": {"name": "HSE06 supercell at one k-point, with the atoms held where r²SCAN left them after a search in PBEsol, and corrected for its size", "program": "VASP 6.6.1, with our DFT code for the band gap and the permittivities, and pydefect 0.10.1 for the correction"}, "notes": ["An electron that might trap itself beside it wasn't sought.", "The remaining notes are on the crystal's structure and ground state.", "r²SCAN puts Cu's and Ag's filled d levels too high, so such a compound's gap is typically 0.8 to 1.5 eV too narrow, and can close.", "With spin–orbit coupling a gap in r²SCAN is usually too narrow, so it needn't be nearer the real one than the gap without."], "caution": "Some of these results are doubtful; see the notes after them.", "structure": {"origin_choice": 2, "cell": {"a": 9.528}, "sites": [["K", "8e", 0.3976, 0.3976, 0.3976], ["Ag", "4b", 0, 0, 0], ["Sb", "12g", 0.0912, 0.75, 0.25], ["O", "12f", 0.612, 0.25, 0.25], ["O", "24h", 0.0393, 0.0897, 0.7506]], "relaxed_in": "r²SCAN", "starting_structure": "a guess, made by putting other elements into another crystal's structure, and relaxing or resizing it with learned potentials"}, "values": {"stable_charges": null, "transition_levels": null}, "ground_state": {"method": "r²SCAN", "program": "our DFT code", "energy_above_hull_meV_per_atom": 0, "magnetic_order": "none"}, "notes_on_the_results": {"notes": ["Charges from +2 to −2 were calculated, in a supercell of 60 atoms whose images lie 9.5 Å apart. There, at one mean-value k-point, away from Γ, VASP relaxed 15 defect structures with PBEsol, and then, with r²SCAN, the best at each charge that the defect held. A relaxation stops, often at its first step in the second functional, once it is predicted to gain under 4 meV more in the first or 8 meV in the second, and that gain is counted. One that runs out of steps may have up to 50 meV left. The size correction (after Kumagai and Oba) uses a static permittivity of 9.4.", "VASP then ran HSE06 on two of the defect's structures and on the perfect cell, with the atoms held. Those are the states that were stable in r²SCAN or might become so, with any other spin that lay lowest in PBEsol but that neither of the two could hold, and the hybrid hasn't tested any other charge. The valence-band top is the perfect cell's highest level, moved by r²SCAN's step from its k-point to the true top, and the gap of 2.9 eV is HSE06's by our DFT code. These values leave out spin–orbit coupling, which narrows the ground state's gap by 0.10 eV.", "Its levels in HSE06 aren't settled, since the study in r²SCAN, with self-interaction taken out, traps a hole on it, and the hybrid binds it less than that study does, and by under 0.6 eV if at all, on a structure from that study.", "Counting from the valence-band top, the study from r²SCAN's energies, in the same gap, has (+1/0) at 0.88 eV. That study's energy at a charge of +1 isn't plain r²SCAN's, whose self-interaction tends to spread a carrier. The trapped hole's energy is taken from its orbital, as calculated in the same structure without that carrier. Not all of that study's levels are settled.", "These further numbers aren't settled. By HSE06's own states, at +1 and 0, (+1/0) lies 0.17 eV above the valence-band top. The energy of so spread a hole depends on the cell. At its one k-point, the perfect crystal's highest filled level lies 0.01 eV below the valence-band top, and the hole gains up to 0.15 eV by exchange with itself.", "The remaining notes are on the crystal's structure and ground state.", "The ground state's band edges weren't searched for again with spin–orbit coupling, so its gap with that may be too wide."], "on_the_method": {"known_error": "This sort of defect wasn't checked systematically, but donors' levels deeper than 0.1 eV were 0.3 eV from measured ones on average, and anion vacancies' 0.5 eV."}}, "run_times": {"this_property": ["Our DFT code, r²SCAN single point (60 atoms, 3×3×3 k-mesh): 11 s on 16 vCPUs (Intel Xeon).", "Our DFT code, HSE06 single point (60 atoms, 2×2×2 k-mesh): 3.0 min on 32 vCPUs (Intel Xeon).", "Our DFT code, r²SCAN single point with band energies (60 atoms, 3×3×3 k-mesh, bands at 4 k-points): 13 s on 16 vCPUs (Intel Xeon).", "Our DFT code, r²SCAN DFPT Γ-point phonons, permittivity and Born charges with their ground state (60 atoms, 3×3×3 k-mesh, further k-points of its own for the field's response): 6.6 min on 16 vCPUs (Intel Xeon).", "pydefect, finite-size charge corrections, 18 runs: 2 to 4 s each on 4 vCPUs, summing to 44 s.", "Its runs, timed or not, include those on the perfect crystal, and the semilocal search for the defect's structures."]}}